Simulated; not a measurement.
{"formula": "V3W(PO4)6", "space_group": "P1", "property": "refractive index and optical absorption", "method": {"name": "r²SCAN+U by independent particles, moved to HSE06's gap, without excitons, local fields, phonons or spin–orbit coupling", "program": "dft", "known_error": "We have no test on magnets, and in our tests on 54 other crystals with direct gaps over 1.2 eV, it missed the refractive index measured below the gap by 3% on average."}, "notes": ["The onsets share the error of HSE06's gap. In our tests on seven magnetic oxides of Ti or V, HSE06's gap was 0.9 to 2.2 eV wider than the measured one.", "Coordinates of k are in the reciprocal axes of the conventional cell.", "The remaining notes are on the crystal's structure and ground state.", "r²SCAN+U can choose the wrong magnetic order, or give one to a crystal that really has none.", "A U can give moments to a compound with one d electron that really has none, as it does the metal SrVO₃, and VO₂, whose ions really pair.", "With a U, an order of the d orbitals can distort a crystal far more than it really does."], "caution": "Some of these results are doubtful; see the notes after them.", "values": {"refractive_index_at_long_wavelengths": 1.89, "electronic_permittivity": 3.59, "refractive_index_at_589_nm": 1.99, "refractive_index_at_589_nm_by_polarisation": {"at 36° from c": 1.96, "at 50° from a": 1.99, "at 37° from b": 2.01}, "birefringence_at_long_wavelengths": 0.046, "birefringence_at_589_nm": 0.052, "abbe_number": null, "onset_of_direct_absorption_at_1_per_μm_eV": 2.75, "onset_above_band_gap_eV": 0.0, "onset_of_direct_absorption_at_10_per_μm_eV": 2.99, "direct_absorption_at_589_nm_per_μm": 0, "efficiency_of_an_ideal_solar_cell_0.5_μm_thick_by_direct_absorption_percent": 7.0}, "structure": {"cell": {"a": 8.383, "b": 8.405, "c": 8.706, "alpha": 90.58, "beta": 118.34, "gamma": 119.71}, "sites": [["V", "1a", 0, 0, 0], ["V", "1a", 0.0002, 0.4972, 0.5109], ["V", "1a", 0.5724, 0.28, 0.8621], ["W", "1a", 0.567, 0.7779, 0.3551], ["P", "1a", 0.0553, 0.3837, 0.1762], ["P", "1a", 0.0745, 0.1786, 0.691], ["P", "1a", 0.5014, 0.8866, 0.6927], ["P", "1a", 0.5037, 0.1099, 0.1779], ["P", "1a", 0.7863, 0.6042, 0.6864], ["P", "1a", 0.7931, 0.669, 0.1845], ["O", "1a", 0.0403, 0.1968, 0.1594], ["O", "1a", 0.0422, 0.1622, 0.8493], ["O", "1a", 0.0665, 0.4393, 0.35], ["O", "1a", 0.105, 0.3639, 0.6552], ["O", "1a", 0.26, 0.1659, 0.7202], ["O", "1a", 0.2818, 0.5495, 0.2097], ["O", "1a", 0.2929, 0.7285, 0.6717], ["O", "1a", 0.296, 0.0961, 0.1346], ["O", "1a", 0.4697, 0.9144, 0.2101], ["O", "1a", 0.4931, 0.8403, 0.5139], ["O", "1a", 0.5308, 0.0825, 0.7154], ["O", "1a", 0.534, 0.1202, 0.02], ["O", "1a", 0.6167, 0.446, 0.7135], ["O", "1a", 0.6269, 0.4756, 0.0274], ["O", "1a", 0.6432, 0.7212, 0.2014], ["O", "1a", 0.6523, 0.634, 0.5023], ["O", "1a", 0.6971, 0.8971, 0.8531], ["O", "1a", 0.699, 0.2684, 0.3568], ["O", "1a", 0.8569, 0.0033, 0.5124], ["O", "1a", 0.8855, 0.3908, 0.0074], ["O", "1a", 0.917, 0.5434, 0.6575], ["O", "1a", 0.9239, 0.6537, 0.369], ["O", "1a", 0.941, 0.8303, 0.1441], ["O", "1a", 0.948, 0.7963, 0.8371]], "relaxed_in": "r²SCAN+U (U = 1 eV on V and 3 eV on W)", "starting_structure": "a calculated one from the Materials Project"}, "ground_state": {"method": "r²SCAN+U", "program": "dft", "energy_above_hull_meV_per_atom": 1, "magnetic_order": "ferromagnetic", "kind_of_order_is_decided_in_this_method": false}, "notes_on_the_results": {"notes": ["Every transition is moved up by 1.63 eV, which makes the least direct gap 2.75 eV, as in HSE06. That is also its band gap.", "The transition across r²SCAN+U's least direct gap, at a point near k = (0.37, 0.09, −0.03), is weak: its Kane energy 2|p|²/m is 0.01 eV, as a mean over polarisations. The first transition at that point whose mean Kane energy is 1 eV or more lies 2.76 eV higher.", "The polarisations' onsets lie close together: their spread, from where one reaches 1 per μm to where all do, is 0.01 eV.", "Up to 10 eV, the mean ε₂, smoothed, has peaks of 1.1 at 3.0 eV and 4.0 at 5.5 eV.", "The mean index rises by 0.1142 from 656 to 486 nm, for an Abbe number of 8.6, which doesn't count, since the crystal absorbs at or near those wavelengths.", "Sunlight (AM1.5G) offers 3.6 mA/cm² above the band gap of 2.75 eV, of which a film 500 nm thick on a mirror, with no reflection at its front, absorbs 3.1. With only the radiative loss of a perfect absorber with that gap, a film's efficiency would be 7.0%. That is as uncertain as the absorption near the edge.", "The shift exceeds the gap that it corrects, so the strength of the absorption near the edge is uncertain. Where that absorption is strong, the index is uncertain too, even at long wavelengths. In a magnet one shift for all transitions is crude, and those within an ion's own shell, which colour many such crystals, are missing. If p, d or f levels of W form a band edge, spin–orbit coupling mixes them, which can brighten a weak or forbidden transition, though not one that parity forbids.", "The remaining notes are on the crystal's structure and ground state.", "The crystal's relaxation began in space group R3 with 34 atoms in the primitive cell, and didn't keep that symmetry."]}, "run_times": {"this_property": ["HSE06 single point with band energies (34 atoms, 3×3×3 k-mesh, bands at 13 k-points, spin-polarised): 2.8 min on 32 vCPUs (AMD EPYC).", "r²SCAN+U single point with independent-particle optics, 2 runs (34 atoms, 108 k-points, spin-polarised): 5.4 min (1 k-point for the optics, 63 empty bands) and 40 min (118 empty bands) on 16 vCPUs.", "Together these used 13 vCPU-hours."]}}